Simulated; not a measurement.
{"formula": "C10H22N4O8", "space_group": "P1", "property": "Bader charges", "method": {"name": "r²SCAN+rVV10, with Bader's analysis of the density", "program": "our DFT code", "known_error": "In our tests on over 100 crystals, our DFT code's and VASP's mean charges of an element differed by 0.01 e in the median, and by about 0.3 e at most, in perchlorates, where our DFT code's match a calculation with all the electrons."}, "notes": ["Sites are numbered by element in the order of the structure's list, and are given only where an element's atoms differ by 0.05 e or more.", "A Bader charge is not an oxidation state: in a salt it's usually smaller, and in an alloy it also counts how the atoms share the space.", "Our own script averages the atoms' charges, and gives any maximum of the density on a bond between two like atoms of a non-metal or metalloid to those atoms.", "The remaining notes are on the crystal's structure and ground state.", "In a crystal of molecules, the gap in r²SCAN+rVV10 was typically 35 to 45% narrower than by G₀W₀ in our tests."], "caution": "The crystal's structure or ground state is in some doubt; see the notes after the results.", "structure": {"cell": {"a": 5.305, "b": 7.574, "c": 9.643, "alpha": 109.77, "beta": 96.41, "gamma": 100.54}, "sites": [["C", "1a", 0, 0, 0], ["C", "1a", 0.0155, 0.0322, 0.1654], ["C", "1a", 0.0333, 0.5385, 0.1334], ["C", "1a", 0.2816, 0.6407, 0.1778], ["C", "1a", 0.348, 0.1451, 0.3921], ["C", "1a", 0.4671, 0.6982, 0.3209], ["C", "1a", 0.6225, -0.0192, 0.7145], ["C", "1a", 0.6829, 0.807, 0.7457], ["C", "1a", 0.7465, 0.8513, 0.914], ["C", "1a", 0.8591, 0.4504, 0.2151], ["H", "1a", 0.0094, 0.1355, 0.981], ["H", "1a", 0.0054, 0.9755, 0.4043], ["H", "1a", 0.0628, 0.858, 0.6981], ["H", "1a", 0.1682, 0.9465, 0.9619], ["H", "1a", 0.2056, 0.5572, 0.3957], ["H", "1a", 0.2176, 0.4615, 0.8144], ["H", "1a", 0.2541, 0.0554, 0.5597], ["H", "1a", 0.3981, 0.2213, 0.2133], ["H", "1a", 0.3701, 0.6922, 0.0982], ["H", "1a", 0.4405, 0.2542, 0.8087], ["H", "1a", 0.5195, 0.3911, 0.9725], ["H", "1a", 0.5123, 0.6863, 0.6965], ["H", "1a", 0.5819, 0.9013, 0.9605], ["H", "1a", 0.6638, 0.2063, 0.5523], ["H", "1a", 0.7107, 0.3135, 0.4202], ["H", "1a", 0.7495, 0.7153, 0.9296], ["H", "1a", 0.8387, 0.6945, 0.5562], ["H", "1a", 0.8635, 0.104, 0.2085], ["H", "1a", 0.9258, 0.3622, 0.7568], ["H", "1a", 0.9565, 0.6362, 0.7014], ["H", "1a", 0.9729, 0.8915, 0.1763], ["H", "1a", 0.9411, 0.5136, 0.0199], ["O", "1a", 0.0487, 0.4847, 0.7787], ["O", "1a", 0.4028, 0.634, 0.4253], ["O", "1a", 0.3962, 0.008, 0.7286], ["O", "1a", 0.4797, 0.3924, 0.8713], ["O", "1a", 0.6335, 0.3592, 0.1441], ["O", "1a", 0.6832, 0.8025, 0.338], ["O", "1a", 0.7986, 0.087, 0.6836], ["O", "1a", 0.9404, 0.4674, 0.3496], ["N", "1a", 0.1914, 0.0485, 0.454], ["N", "1a", 0.2716, 0.1403, 0.2542], ["N", "1a", 0.585, 0.2489, 0.471], ["N", "1a", 0.8994, 0.7453, 0.6702]], "relaxed_in": "r²SCAN+rVV10", "starting_structure": "a measured one from the Crystallography Open Database"}, "values": {"mean_charges_e": {"C": 0.76, "H": 0.35, "O": -1.26, "N": -1.29}, "charges_of_unlike_sites_e": {"C1": 0.02, "C2": 0.37, "C3": -0.05, "C4": -0.04, "C5": 1.81, "C6": 1.69, "C7": 1.75, "C8": 0.31, "C9": 0.01, "C10": 1.71, "H1": 0.02, "H2": 0.52, "H3": 0.51, "H4": 0.01, "H5": 0.66, "H6": 0.64, "H7": 0.5, "H8": 0.51, "H9": 0.08, "H10": 0.62, "H11": 0.62, "H12": 0.08, "H13": 0.02, "H14": 0.49, "H15": 0.5, "H16": 0.06, "H17": 0.48, "H18": 0.03, "H19": 0.62, "H20": 0.54, "H21": 0.05, "H22": 0.12, "N1": -1.35, "N2": -1.33, "N3": -1.31, "N4": -1.16}, "mean_basin_volumes_Å3": {"C": 7.0, "H": 3.8, "O": 16.9, "N": 15.2}}, "ground_state": {"method": "r²SCAN+rVV10", "program": "our DFT code", "energy_above_hull_meV_per_atom": 110, "magnetic_order": "none"}, "notes_on_the_results": {"notes": ["The remaining notes are on the crystal's structure and ground state.", "The crystal's relaxation moved far from the starting structure.", "Its volume ends 8% smaller than in the measured structure from which it began. The calculation leaves out thermal and zero-point expansion."]}, "run_times": {"this_property": ["Our DFT code, r²SCAN+rVV10 single point with Bader charges (44 atoms, 140 k-points): 55 s on 16 vCPUs (Intel Xeon)."]}}